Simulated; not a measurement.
{"formula": "La2Fe2Ge2C", "space_group": "C2/m", "property": "plasma frequency and Fermi velocity", "method": {"name": "r²SCAN", "program": "The DFT code and BoltzTraP2 26.3.1", "known_error": "In our tests on 28 metals, its plasma frequencies missed the measured ones by 13% in the median and were mostly too high, most of all in the magnets Fe and FeSn, at 1.7 and 2.6 times the measured."}, "notes": ["BoltzTraP2 interpolated the bands from 8552 irreducible k-points. The sums over the Fermi surface are at 300 K, without spin–orbit coupling, averaged over magnetic domains. The plasma frequency is Drude's, unscreened. All electrons are taken to have one mean free path λ, which isn't calculated. Correlations that make electrons heavier are left out.", "These are the figures of the magnetic order that is given, and can change much with that order.", "The remaining notes are on the crystal's structure and ground state.", "r²SCAN puts the magnetic metals Cr, Fe and Co too low in energy beside many of their compounds, so one that has been made can seem unstable, most of all where that element is among its competing phases.", "r²SCAN can give a metal moments that are too large, or that the real one lacks, and can choose the wrong order."], "caution": "Some of these results are doubtful; see the notes after them.", "structure": {"cell": {"a": 11.406, "b": 4.158, "c": 7.27, "beta": 129.23}, "sites": [["La", "4i", 0.4445, 0, 0.7059], ["Fe", "4i", 0.1886, 0, 0.087], ["Ge", "4i", 0.1782, 0, 0.737], ["C", "2a", 0, 0, 0]], "relaxed_in": "r²SCAN", "starting_structure": "a calculated one from the Alexandria database"}, "values": {"plasma_frequency_eV": 0.89, "rms_fermi_velocity_1e5_m_per_s": 2.31, "resistivity_times_mean_free_path_1e-16_ohm_m2": 155, "lowest_plasma_frequency_eV": 0.79, "highest_plasma_frequency_eV": 0.96, "resistivity_times_mean_free_path_along_best_axis_1e-16_ohm_m2": 138, "resistivity_times_mean_free_path_along_worst_axis_1e-16_ohm_m2": 188}, "ground_state": {"method": "r²SCAN", "program": "dft", "energy_above_hull_meV_per_atom": 7, "magnetic_order": "antiferromagnetic"}, "notes_on_the_results": {"notes": ["The plasma frequency is 0.96 eV along b, 0.92 at 13° from the normal to the bc plane and 0.79 at 13° from c, with a root mean square of 0.89. On their own k-mesh, these sums have 0.11 states per eV and atom at the Fermi level.", "The resistivity times λ is 138 × 10⁻¹⁶ Ω m² along b, 147 at 16° from the normal to the bc plane and 188 at 16° from c, with a harmonic mean of 155.", "In this method it has few carriers, whose number rests on a slight overlap of the bands, so these figures are only rough.", "The remaining notes are on the crystal's structure and ground state.", "In its magnetic order, a distortion strains the crystal by up to 0.5% and shifts atoms by up to 0.03 Å, which is averaged out in the structure that is given."]}, "run_times": {"this_property": ["r²SCAN single point with band energies, 27 runs (14 atoms, 384 k-points, spin-polarised): from 68 s (bands at 162 k-points) to 2.6 min (bands at 563 k-points) on 16 vCPUs (AMD EPYC), summing to 51 min.", "BoltzTraP2, band interpolation and Boltzmann transport, 3 runs (14 atoms, 12 bands): from 4 s (162 irreducible k-points) to 6 s (1,126 irreducible k-points) on 4 vCPUs (AMD EPYC), summing to 14 s.", "BoltzTraP2, band interpolation and Boltzmann transport, 2 runs (14 atoms, 12 bands): 24 s (3,236 irreducible k-points) and 3.9 min (8,552 irreducible k-points) on 32 vCPUs (AMD EPYC).", "Together these used 16 vCPU-hours."]}}